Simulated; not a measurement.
{"formula": "K2CuVTe4", "space_group": "Fddd", "property": "orbital make-up of the electronic states", "method": {"name": "r²SCAN+rVV10, with Löwdin's projections of the states", "program": "our DFT code", "known_error": "In our tests on 61 crystals, our DFT code and VASP agreed within 0.05 eV on a centre and 1 point on a share nine times in ten, but another choice of orbitals often changes a share by 10 to 60% of itself, and typically moves a centre by 0.1 eV, or by 0.3 for an early metal's d and 0.7 for a metal's p."}, "notes": ["Our DFT code projects the states on free atoms' orbitals, made orthogonal by Löwdin's method, and our own script averages over energy, so counts and shares are approximate.", "A shell's centre is the mean energy of the middle 80% of its filled states, over all its element's atoms, and its marks are the means around their 10% and 90% points. Its count includes its share of the bonds, so a formally empty shell has one too.", "Energies are from the valence-band top, and states are counted down to −12 eV, or −17 for K 3p, V 3d, Te 5s and Te 5p. A shell may have gaps between its marks, so its centre is a mean and needn't be a level. Weight in a distant band can pull a mark far out, and the centre too.", "The shares of the highest filled and the lowest empty state are means over any states that are degenerate with them. Those within 0.3 eV can differ, since a flatter band nearby can outweigh that state.", "The rest of the states lies in shells that aren't named, such as most elements' outer s, or in no orbital, as between the atoms. Most metals' empty p shells aren't projected on, so their neighbours' counts and shares take in part of that weight.", "These states are calculated without spin–orbit coupling, which would split Te 5p.", "The remaining notes are on the crystal's structure and ground state.", "r²SCAN+rVV10 puts Cu's and Ag's filled d levels too high, so such a compound's gap is typically 0.6 to 1.1 eV too narrow, and can close."], "values": {"filled_shells": {"K 3p": {"electrons_per_atom": 6.0, "centre_eV": -14.17, "lower_mark_eV": -14.2, "upper_mark_eV": -14.1}, "Cu 3d": {"electrons_per_atom": 9.8, "centre_eV": -2.48, "lower_mark_eV": -3.3, "upper_mark_eV": -1.1}, "V 3d": {"electrons_per_atom": 3.9, "centre_eV": -1.9, "lower_mark_eV": -4.1, "upper_mark_eV": -0.9}, "Te 5s": {"electrons_per_atom": 1.8, "centre_eV": -10.69, "lower_mark_eV": -11.3, "upper_mark_eV": -8.7}, "Te 5p": {"electrons_per_atom": 4.7, "centre_eV": -2.18, "lower_mark_eV": -3.8, "upper_mark_eV": -0.5}}, "shares_within_0.3_eV_of_the_valence_band_top_percent": {"Te 5p": 81, "Cu 3d": 11, "V 3d": 5, "Te 5s": 1, "the rest": 3}, "shares_within_0.3_eV_of_the_conduction_band_bottom_percent": {"V 3d": 71, "Te 5p": 20, "Cu 3d": 2, "Te 5s": 1, "the rest": 6}, "shares_of_the_highest_filled_state_percent": {"Te 5p": 76, "Cu 3d": 14, "V 3d": 7, "Te 5s": 1, "the rest": 2}, "shares_of_the_lowest_empty_state_percent": {"V 3d": 79, "Te 5p": 15, "Cu 3d": 1, "Te 5s": 1, "the rest": 6}}, "structure": {"origin_choice": 2, "cell": {"a": 5.962, "b": 13.957, "c": 25.01}, "sites": [["K", "16g", 0.125, 0.125, 0.4429], ["Cu", "8a", 0.125, 0.125, 0.125], ["V", "8b", 0.125, 0.125, 0.625], ["Te", "32h", 0.1149, 0.2712, 0.9335]], "relaxed_in": "r²SCAN+rVV10", "starting_structure": "a calculated one, made by putting other elements into a structure from the Materials Project or the Crystallography Open Database and relaxing it with the learned potential PET-OMat"}, "ground_state": {"method": "r²SCAN+rVV10", "program": "our DFT code", "energy_above_hull_meV_per_atom": 21, "magnetic_order": "none"}, "notes_on_the_results": {"notes": ["The highest energy at which K 3p holds most of the states is −14.08 eV, and the next band begins 2.45 eV above that."]}, "run_times": {"this_property": ["Our DFT code, r²SCAN+rVV10 single point with density of states (16 atoms, 6×6×6 k-mesh, 11×11×11 k-mesh for the density of states): 2.3 min on 16 vCPUs (Intel Xeon)."]}}